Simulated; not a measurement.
{"formula": "BaMgIn2Ge", "space_group": "Imm2", "property": "orbital make-up of the electronic states", "method": {"name": "r²SCAN, with Löwdin's projections of the states", "program": "our DFT code", "known_error": "In our tests on 61 crystals, our DFT code and VASP agreed within 0.05 eV on a centre and 1 point on a share nine times in ten, but another choice of orbitals often changes a share by 10 to 60% of itself, and typically moves a centre by 0.1 eV, or by 0.3 for an early metal's d and 0.7 for a metal's p."}, "notes": ["Our DFT code projects the states on free atoms' orbitals, made orthogonal by Löwdin's method, and our own script averages over energy, so counts and shares are approximate.", "A shell's centre is the mean energy of the middle 80% of its filled states, over all its element's atoms, and its marks are the means around their 10% and 90% points. Its count includes its share of the bonds, so a formally empty shell has one too.", "Energies are from the Fermi level, and states are counted down to −17 eV. A shell may have gaps between its marks, so its centre is a mean and needn't be a level. Weight in a distant band can pull a mark far out, and the centre too.", "Densities of states are of both spins, and are converged to about 5%, except beside narrow peaks and in dips. Those at the Fermi level are averaged over about 0.1 eV, so beside a steep edge they take in its tail.", "The rest of the states lies in shells that aren't named, such as most elements' outer s, or in no orbital, as between the atoms. Most metals' empty p shells aren't projected on, so their neighbours' counts and shares take in part of that weight.", "The empty d shell of Ba is projected on for the shares, and not for the counts.", "The d shell of Ba is wide enough to take in part of the neighbours' states, so its weight at the Fermi level can be too high.", "These states are calculated without spin–orbit coupling, which would split Ba 5p and In 5p."], "structure": {"cell": {"a": 4.786, "b": 4.841, "c": 11.89}, "sites": [["Ba", "2a", 0, 0, 0], ["Mg", "2b", 0, 0.5, 0.239], ["In", "2a", 0, 0, 0.3808], ["In", "2b", 0, 0.5, 0.7431], ["Ge", "2a", 0, 0, 0.6101]], "relaxed_in": "r²SCAN", "starting_structure": "a calculated one from the Alexandria database"}, "values": {"filled_shells": {"Ba 5p": {"electrons_per_atom": 6.0, "centre_eV": -14.22, "lower_mark_eV": -14.3, "upper_mark_eV": -13.9}, "In 5s": {"electrons_per_atom": 1.2, "centre_eV": -6.07, "lower_mark_eV": -8.9, "upper_mark_eV": -2.5}, "In 5p": {"electrons_per_atom": 2.6, "centre_eV": -2.92, "lower_mark_eV": -8.1, "upper_mark_eV": -0.7}, "Ge 4s": {"electrons_per_atom": 1.5, "centre_eV": -8.64, "lower_mark_eV": -9.7, "upper_mark_eV": -4.0}, "Ge 4p": {"electrons_per_atom": 3.5, "centre_eV": -2.68, "lower_mark_eV": -5.7, "upper_mark_eV": -1.0}}, "states_at_the_fermi_level_per_eV_per_atom": 0.27, "mean_states_per_eV_per_atom_in_ranges_from_the_fermi_level": {"−1.5 to 0 eV": 0.35, "−0.3 to 0 eV": 0.29, "0 to 0.3 eV": 0.39, "0 to 1.5 eV": 0.4}, "shares_at_the_fermi_level_percent": {"In 5p": 36, "Ba 5d": 19, "Ge 4p": 16, "In 5s": 10, "Ge 4s": 6, "the rest": 12}, "states_at_the_fermi_level_per_eV_per_atom_of_its_element": {"Ba 5d": 0.26, "In 5s": 0.07, "In 5p": 0.24, "Ge 4s": 0.078, "Ge 4p": 0.22}}, "ground_state": {"method": "r²SCAN", "program": "our DFT code", "energy_above_hull_meV_per_atom": 60, "magnetic_order": "none"}, "notes_on_the_results": {"notes": ["Within 1.5 eV of the Fermi level the density of states, per eV and atom and averaged over about 0.1 eV, is highest (0.65) at +0.35 eV. It stays above half of that from +0.12 to +0.78 eV. Within 1.5 eV of the Fermi level it is lowest (0.24) at +0.05 eV."]}, "run_times": {"this_property": ["Our DFT code, r²SCAN single point with density of states, 2 runs (5 atoms, 8×8×8 k-mesh, 15×15×15 k-mesh for the density of states): 31 to 35 s each on 16 vCPUs (AMD EPYC).", "Of these, the runs added for the analysis of the shells (methods run: r²SCAN) used 8.3 vCPU-minutes.", "Of these, the runs added for the analysis of the Fermi level (methods run: r²SCAN) used 9.3 vCPU-minutes.", "A calculation may also rest on runs that weren't added for it."]}}